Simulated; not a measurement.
{"formula": "CaHPO4·2H2O", "space_group": "Cc", "property": "lattice thermal conductivity", "of": {"temperature_K": 300}, "method": {"name": "the phonons' Boltzmann equation with three-phonon, four-phonon and isotope scattering, and wave-like tunnelling between branches, on forces from r²SCAN+rVV10", "program": "The DFT code, phono3py 4.13 and FourPhonon 1.3, with our own scripts for the force constants", "known_error": "In our tests near 300 K, some in PBEsol, crystals that were too anharmonic for this method or had imaginary modes came out at 0.3 to 4 times the measured value."}, "notes": ["An element's sites are numbered in the order in which the structure lists them.", "Wavevectors q are in the reciprocal axes of the conventional cell. After ≡ comes the shortest equivalent one.", "The remaining notes are on the crystal's structure and ground state.", "The gap in r²SCAN+rVV10 is typically 20 to 30% too narrow, by our tests."], "caution": "Some of these results are doubtful; see the notes after them.", "values": {"conductivity_W_per_m_K": null}, "structure": {"cell": {"a": 6.279, "b": 15.057, "c": 5.773, "beta": 119.43}, "sites": [["Ca", "4a", 0, 0.171, 0], ["H", "4a", 0.0973, 0.4341, 0.0972], ["H", "4a", 0.2435, 0.0867, 0.5341], ["H", "4a", 0.2494, 0.0079, 0.3588], ["H", "4a", 0.2663, 0.4874, 0.753], ["H", "4a", 0.2919, 0.3296, 0.8895], ["P", "4a", 0.4823, 0.1771, 0.9857], ["O", "4a", 0.0731, 0.2822, 0.3099], ["O", "4a", 0.2199, 0.3683, 0.7276], ["O", "4a", 0.2475, 0.0732, 0.3688], ["O", "4a", 0.2622, 0.4482, 0.2377], ["O", "4a", 0.2879, 0.1059, 0.8517], ["O", "4a", 0.387, 0.2472, 0.1061]], "relaxed_in": "r²SCAN+rVV10", "starting_structure": "a measured one, of the deuterated compound, from the Crystallography Open Database"}, "ground_state": {"method": "r²SCAN+rVV10", "program": "dft", "energy_above_hull_meV_per_atom": 0, "magnetic_order": "none"}, "notes_on_the_results": {"notes": ["The conductivity isn't settled, since the calculation gives its phonons a mean width of 18.7% of their frequencies, counting none as over 100%, which is too wide for the method, whose limit is 8%. That width may be the method's error, since the crystal has stiff bonds, with phonons up to 3637 cm⁻¹, and where such bonds swing, as in a molecular ion, this method can overstate four-phonon scattering. Without four-phonon scattering, whose calculated rates are unsure once they are so high, the mean width would be 2.6%. The fitted force constants give no imaginary phonon.", "Much of the heat would pass by tunnelling between modes, which this method overestimates in a crystal of weakly bound layers, chains or molecules. The solution itself came to 1.98 W/(m K), as a mean over directions. That and the figures below may be far off, and count as no values. In our tests, crystals that were too anharmonic mostly came out at 0.4 to 0.9 times their measured conductivities, but CuI at 4 times. The force constants were fitted to the forces in 142 randomly displaced supercells, with Born charges found by perturbation theory with r²SCAN.", "By direction, the solution came to 1.90 W/(m K) along a, 1.81 along b and 2.01 along c, and its principal values are 1.81, 1.83 and 2.31. The lowest lies along b. The lowest isn't settled, since much of it is tunnelling between modes, which this method overestimates across weakly bound layers or chains.", "The heat capacity is 2.43 MJ/(m³ K). In displacements as large as classical thermal motion's, the cubic forces are 17% of the harmonic ones. The strongest bonds set that figure, which says little of a loosely held atom. Over all the modes, most of which carry little heat, the phonons' widths are on average 18.7% of their frequencies, and would be 2.6% without four-phonon scattering. Four-phonon collisions make 40% of the scattering of those that carry the heat.", "Half of the heat is carried by phonons below 56 cm⁻¹, and nine tenths below 138, in a spectrum that reaches 3637 and whose widest gap runs from 1717 to 3008. Half is carried by free paths of over 12 nm, in modes that hold 0.61% of the heat capacity. Half is carried by phonons that are faster than 3.0 km/s, and half by those that live longer than 3.4 ps. These medians follow whichever modes still carry the heat, so more scattering can raise them.", "By frequency, in steps of 25 cm⁻¹ from zero, the shares of the heat are 5, 34, 33, 16, 2, 2, 2, 2 and 1%, with 4% above 225. By branch, counted from the lowest at each wavevector, the first 6 carry 32, 32, 23, 1, 0 and 0%, and the other 72 together 11%.", "These are the 8 modes with the largest shares of the heat on this mesh of 210 wavevectors, each with its number of equivalent wavevectors, its frequency, speed and lifetime, and their joint share: branch 3 at q = (0, 0, 1/7), ×2, 56 cm⁻¹, 5.6 km/s, 6.3 ps, 5.4%; branch 3 at q = (0, 1/3, 0), ×2, 48 cm⁻¹, 6.2 km/s, 6.2 ps, 4.8%; branch 3 at q = (0, 1/3, 1/7), ×4, 70 cm⁻¹, 5.0 km/s, 3.4 ps, 3.8%; branch 2 at q = (0, 1/3, 1/7), ×4, 36 cm⁻¹, 3.0 km/s, 7.6 ps, 3.2%; branch 2 at q = (0, 1/3, 0), ×2, 21 cm⁻¹, 2.7 km/s, 21 ps, 3.1%; branch 2 at q = (0, 0, 1/7), ×2, 32 cm⁻¹, 3.4 km/s, 10 ps, 3.1%; branch 1 at q = (1/5, 1/3, 0), ×4, 41 cm⁻¹, 2.9 km/s, 7.4 ps, 3.1%; branch 1 at q = (1/5, 0, 0), ×2, 32 cm⁻¹, 3.2 km/s, 9.1 ps, 2.9%. The modes nearest Γ also stand for the longer waves that the mesh misses, so their shares, and those of the lowest frequencies, depend on the mesh. The four-phonon rates are sampled at random, so the lifetime and share of a mode that is scattered mostly that way can be far off.", "It would be 52% higher without four-phonon scattering, the same with one isotope of each element, and the same by relaxation times. Tunnelling between modes gives 45% of it, or 0.88 W/(m K), which is left out of the shares of the heat above. Our own correction for the longest sound waves, which phono3py's mesh samples poorly, gives 12% of the conductivity. In grains of 100 nm, whose walls scatter every phonon, it is 1.81 W/(m K), or 91% as much. That includes 0.89 W/(m K) of tunnelling, which was calculated again with the walls' scattering added to the modes' widths. Of the heat in those grains, tunnelling aside, half is carried below 61 cm⁻¹ and nine tenths below 161, and the lowest three branches carry 86%. Tunnelling isn't calculated again for the mean values without four-phonon scattering and with one isotope of each element, but is held at 0.88 W/(m K).", "By the fitted force constants, the lowest optical mode at Γ is 106 cm⁻¹, moving the atoms mostly along a, with 82% of its kinetic energy on O (31% on O4 and 28% on O3); and the lowest mode of the waves that double the cell, at the zone-boundary point q = (1, 0, 0) ≡ (0, 1, 0), is 33 cm⁻¹, moving the atoms mostly along a, with 55% of its kinetic energy on O (10% on O2), 25% on Ca and 18% on P. Under 40 cm⁻¹ the fit can be off by tens of cm⁻¹, and can hide a weak instability. A mode can be low because its atoms are heavy, so these shares needn't show which atom is held most loosely.", "At 300 K its phonons are strongly damped. Heat then also shifts their frequencies, which is left out, and can change the value by a third or more. The widths and the four-phonon share may be too high, and the conductivity too low, since the crystal has stiff bonds, with phonons up to 3637 cm⁻¹, and where such bonds swing, as in a molecular ion, this method can overstate four-phonon scattering. Hydrogen's zero-point motion is large, and its effect on the force constants is left out. In our test, r²SCAN gave LiH 1.5 times its measured conductivity, and NaH 3 times a pressed pellet's.", "A separate calculation of its harmonic spectrum, by frozen waves, found no imaginary mode at its own wavevectors."]}, "run_times": {"this_property": ["Drawing of randomly displaced supercells: 6 s on 4 vCPUs (AMD EPYC).", "r²SCAN+rVV10 single point, 146 runs: from 5 s (104 atoms, 4 k-points) to 30 s (130 atoms, 6 k-points) on 16 vCPUs, summing to 24 min.", "r²SCAN DFPT permittivity and Born charges with their ground state (26 atoms, 40 k-points, further k-points of its own for the field's response): 14 s on 16 vCPUs (AMD EPYC).", "phono3py and FourPhonon, phonon Boltzmann transport with three-phonon scattering and randomly sampled four-phonon processes, after a fit of force constants to given forces (26 atoms, 210 three-phonon q-points): 17 min on 16 vCPUs (AMD EPYC).", "Together these used 11 vCPU-hours."]}}